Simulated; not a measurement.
{"formula": "ThOSe", "space_group": "P4/nmm", "property": "an insulator's quasiparticle gap, as photoemission measures it", "method": {"name": "G₀W₀, starting from the crystal as relaxed in r²SCAN", "program": "dft", "settings": {"start": "PBE"}, "as_run": ["G₀W₀ from PBE, by the DFT code, on the structure that r²SCAN relaxed in the DFT code, with the screening's full dependence on frequency and without spin–orbit coupling or phonons. G₀W₀'s gap includes the effect of the self-energy's off-diagonal terms."], "by_quantity": ["band gap, least direct gap: G₀W₀ from PBE"], "in_general": "One step of many-body perturbation theory corrects a starting functional's band edges for screened exchange and correlation. Excitons, phonons and spin–orbit coupling, which usually lower absorption edges, are left out. Started from r²SCAN it averaged 0.1 eV above 24 simple solids' measured gaps, and started from HSE06 0.3, scattering by 0.2. Those tests extrapolated the basis, where this calculation takes the DFT code's correction for it, and their errors needn't hold where compact d or f levels form a band edge. None of these tests had the self-energy's off-diagonal terms. The DFT code calculates the quasiparticle levels. Our own scripts extrapolate them in k-points, apply the DFT code's correction for the incomplete basis and the effect of its off-diagonal terms, interpolate the corrections onto the crystal's denser bands, and for heavy atoms may estimate spin–orbit coupling from its effect in r²SCAN.", "caveats": ["One step of GW depends on its start. From PBE it usually leaves gaps too narrow, most with shallow filled d levels, or where it more than doubles PBE's gap."]}, "caution": "Some of these results are doubtful; see the notes after them.", "structure": {"origin_choice": 2, "cell": {"a": 4.038, "c": 7.071}, "sites": [["Th", "2c", 0.25, 0.25, 0.1876], ["O", "2a", 0.75, 0.25, 0], ["Se", "2c", 0.25, 0.25, 0.6384]], "relaxed_in": "r²SCAN", "starting_structure": "a measured one from the Crystallography Open Database"}, "values": {"band_gap_by_G₀W₀_from_PBE_in_eV": 1.9, "least_direct_gap_by_G₀W₀_from_PBE_in_eV": 1.9, "excess_of_the_least_direct_gap_over_the_band_gap_by_G₀W₀_from_PBE_in_eV": 0}, "notes_on_the_results": {"notes": ["G₀W₀ from PBE, by the DFT code, on the structure that r²SCAN relaxed in the DFT code, with the screening's full dependence on frequency and without spin–orbit coupling or phonons. G₀W₀'s gap includes the effect of the self-energy's off-diagonal terms.", "Band gap by G₀W₀: 1.90 eV, direct, at Γ.", "In PBE, G₀W₀'s two edge states lie 0.80 eV apart. With bare exact exchange in place of PBE's exchange and correlation they would lie 8.1 eV apart, so screening and the bands' mixing together take back 6.2 eV. The quasiparticles' weights Z are 0.78 at the top and 0.79 at the bottom.", "Convergence: 144 k-points, with the screening and the empty bands cut off at 100 eV, give an unconverged 1.83 eV between the two states that form the edges once the basis is corrected, but before the bands mix. Extrapolating the mesh, from 72 and 144 points, changes that by 0.00 eV. The DFT code's own correction for the incomplete basis, taken from two further runs on that finer mesh, one without it and one with it and with the program's own choice of bands and screening cutoff, changes it by +0.13 eV. The self-energy's off-diagonal terms, which let the bands mix, are from one more run on that mesh, with more bands, and change the gap by −0.07 eV. The numerical error is about ±0.25 eV, mostly from the basis. That error's share from the basis isn't measured for this crystal, but is taken as 40% of the correction, and at least 0.25 eV. That of the mixing is taken as 2% of the gap.", "PBE can mix the empty f levels of Th with the d levels, which the off-diagonal terms can undo. The weights Z, the gaps between the same states and any remark on the bands' order are for the states before they mix. The compact f levels of Th converge very slowly with the basis in GW, so where they form a band edge, the gap rests on the DFT code's correction for that basis, and may be off by a few tenths of an eV. Spin–orbit coupling narrows r²SCAN's gap by 0.20 eV.", "The self-energy's off-diagonal terms, which G₀W₀ usually leaves out, are included here. They change its band gap by −0.07 eV, and that figure may be off by an amount that isn't measured for this crystal. But for Th their effect is less sure, and may be overstated."], "on_the_method": {"caveats": ["PBE can mix the empty f levels of Th with the d levels, which the off-diagonal terms can undo. The weights Z, the gaps between the same states and any remark on the bands' order are for the states before they mix. The compact f levels of Th converge very slowly with the basis in GW, so where they form a band edge, the gap rests on the DFT code's correction for that basis, and may be off by a few tenths of an eV.", "The self-energy's off-diagonal terms, which G₀W₀ usually leaves out, are included here. They change its band gap by −0.07 eV, and that figure may be off by an amount that isn't measured for this crystal. But for Th their effect is less sure, and may be overstated.", "The numerical error is about ±0.25 eV, mostly from the basis. That error's share from the basis isn't measured for this crystal, but is taken as 40% of the correction, and at least 0.25 eV. That of the mixing is taken as 2% of the gap."], "uncertainty_of_the_calculation": {"band gap": "0.25 eV"}}}, "run_times": {"this_calculation": ["G₀W₀@PBE quasiparticle energies with their ground state (6 atoms, 72 k-points, 296 bands, 100 eV screening cutoff): 4.0 min on 4 vCPUs (AMD EPYC).", "G₀W₀@PBE quasiparticle energies with their ground state (6 atoms, 144 k-points, 296 bands, 100 eV screening cutoff): 6.9 min on 16 vCPUs (AMD EPYC).", "G₀W₀@PBE quasiparticle energies without the basis correction, with their ground state (6 atoms, 144 k-points, 296 bands, 100 eV screening cutoff): 85 s on 4 vCPUs (Intel Xeon).", "G₀W₀@PBE quasiparticle energies with the basis correction, with their ground state (6 atoms, 144 k-points, 218 bands, 100 eV screening cutoff): 1.9 min on 4 vCPUs (Intel Xeon).", "G₀W₀@PBE quasiparticle energies with the basis correction and off-diagonal terms, with their ground state (6 atoms, 144 k-points, 269 bands, 100 eV screening cutoff): 5.1 min on 4 vCPUs (Intel Xeon).", "r²SCAN single point with band energies (6 atoms, 72 k-points, bands at 21 k-points): 5 s on 4 vCPUs (AMD EPYC).", "r²SCAN+SOC single point with band energies (6 atoms, 72 k-points, with a search for the band edges over many further k-points): 6 s on 16 vCPUs (AMD EPYC).", "Together these used 2.7 vCPU-hours."]}}